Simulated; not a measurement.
{"property": "adsorption energy", "adsorbate": "HCHO", "adsorbate_name": "formaldehyde", "adsorbate_formula": "CH2O", "surface": "bare NiAl(110)", "series": ["Adsorption of HCHO on bare silicides and aluminides, changing the compound"], "definition": "The energy of the slab with one adsorbate, less those of the relaxed clean slab and the free adsorbate, so that a negative one means binding. It has no zero-point, thermal or spin–orbit term.", "method": "Plane-wave PAW DFT, with a dipole correction and Gaussian smearing of 0.2 eV, extrapolated to none. r²SCAN+rVV10 relaxed the slabs at a cutoff of 570 eV with a shifted 2×2 mesh, and their energies are single points with a Γ-centred 3×3 mesh. rev-vdW-DF2, vdW-DF2 and RPBE each relaxed the lowest structure and its references again, with no search of its own (so a looser form may be lower in it) and with the slab scaled to its own lattice, at 510 eV (570 for vdW-DF2). The free adsorbate is in a box, at Γ with 0.01 eV of smearing. The DFT code's cutoffs are the middle of a smooth edge, and its single points have its search for lower electronic states. The slab's runs have no spin.", "slab": "The slab was cut from the bulk crystal, with 4 atomic layers. The lowest 2 are held at the bulk's places. Its cell has 32 Ni and 32 Al, and one adsorbate on one side, which is 1.08 per nm².", "search": "The learned potential PET-MAD with D3 and another learned potential proposed poses from 208 starts and 48 further moves. DFT took a few steps in 10 trials, and went on to relax 4. The search was for the whole molecule, and didn't look for its reactions, whose products may lie much lower. Starts were put in contact, so a barrier may lie between the gas and a structure here.", "known_errors": "Against 16 measured energies of NH₃ and small organic molecules on Cu, Ag, Au and Pt, r²SCAN+rVV10 failed our check. It missed them by 0.22 eV on average (31% of their mean), always binding too strongly, and changes between like cases by 0.22 eV (42%). The other methods' errors in the energies were 11% in rev-vdW-DF2, 34% in vdW-DF2 and 55% in RPBE (4 cases). Against the RPA on its own structures, on Cu, Ru, Mo and TiN, r²SCAN+rVV10 bound molecules more strongly by 0.42 eV on average (44%, in 38 cases), and atoms and radicals by 0.45 eV (12%, in 17). rev-vdW-DF2 did so by 21% and 13%. In 70 random cases, two searches that were at least as thorough as this one differed by over 0.05 eV in five (by up to 1.2 eV, or about 50%), and in a sixth only one of them found a minimum with the molecule whole. So a lower structure is missed in a few per cent or more. In 25 cases, 1.3 to 2 times the area moved the energy by 0.02 eV on average (1%), and 0.19 at most. On ten metallic faces two more held layers moved CO's and O's energies by 0.06 eV on average (2%), and by 0.13 at most.", "adsorption_energy_eV": {"r²SCAN+rVV10": -1.36, "rev-vdW-DF2": -1.22, "vdW-DF2": -0.89, "RPBE": -0.51}, "agreement": "The 4 functionals agree on the sign. They span 0.85 eV, or 62% of r²SCAN+rVV10's value.", "log10_of_the_desorption_rate_per_s": {"about": "Only an estimate, which takes the binding energy for the barrier. Its prefactor of 1e15 per second is assumed, and could be off by two or three powers of ten. Each 0.1 eV of error in the energy is about another, and r²SCAN+rVV10 mostly binds too strongly, so the true rate is probably higher, and may lie outside the range. A reaction may come first.", "150 °C": {"r²SCAN+rVV10": -1, "range_over_the_functionals": [-1, 9]}, "300 °C": {"r²SCAN+rVV10": 3, "range_over_the_functionals": [3, 11]}}, "in_r²SCAN+rVV10": {"geometry": {"about": "A bond here is a distance within 0.4 Å of the sum of two covalent radii, or 0.3 Å with H.", "binding": "Its C is bonded to 1 Ni of the surface; its O is bonded to 2 Al of the surface.", "bonds_to_the_surface": {"adsorbate C (which had bonds to 2 H and 1 O) to surface Ni": {"ang": [1.93], "bond_index_ICOBI": [0.52]}, "adsorbate O (which had bonds to 1 C) to surface Al": {"ang": [1.91, 1.91], "bond_index_ICOBI": [0.42, 0.42]}}, "height_of_its_lowest_O_over_the_outermost_Al_and_Ni_ang": 1.44, "its_most_changed_bonds_free_and_adsorbed_ang": {"C–O": [[1.198, 1.46]], "C–H": [[1.109, 1.089], [1.109, 1.089]]}, "angles_free_and_adsorbed_deg": {"at its bonded C": [[116.0, 122.0, 122.0], [109.0, 109.2, 110.5]]}, "largest_move_in_the_slab_but_for_H_ang": {"Ni": 0.35}, "shortest_distance_to_its_periodic_images_ang": 8.13}, "parts_of_the_energy_eV": {"straining_the_slab": 0.41, "straining_the_adsorbate": 2.53, "joining_the_two_in_those_shapes": -4.3}, "rVV10's_term_within_the_whole_eV": -0.2, "bader_charges_e": {"net_on_the_adsorbate's_atoms": -1.16, "at_its_closest_bonds_before_and_after": {"adsorbate C (which had bonds to 2 H and 1 O)": [1.1, 0.24], "surface Ni": [-1.81, -1.31], "adsorbate O (which had bonds to 1 C)": [-1.14, -1.44], "surface Al": [1.51, 1.85]}}, "dipole_of_the_free_adsorbate_debye": 2.3, "work_function_clean_and_covered_eV": [4.87, 4.61], "d_band_centre_of_the_clean_site_from_the_fermi_level_eV": {"Ni": -1.65}, "vibrations": {"about": "Harmonic and unscaled. The slab is fixed but for atoms bonded to the adsorbate (unless 6.5 or more times as heavy as their partner), so some modes are partly the slab's. The zero-point change is with all of it fixed. The adsorbed list has only modes with over 12% of their kinetic energy on the adsorbate. Modes against the surface are rough, and those under 100 cm⁻¹ aren't listed.", "free_per_cm": [2906, 2856, 1813, 1530, 1265, 1194], "adsorbed_per_cm": [3116, 3042, 1467, 1186, 1159, 814, 673, 540, 493, 412, 283, 278, 250, 176, 170, 152, 119], "change_of_zero_point_energy_on_adsorption_eV": 0.09}, "other_relaxed_structures": [{"binding": "Its O is bonded to 1 Al and 1 Ni of the surface; its C is bonded to 1 Al and 1 Ni of the surface.", "closest_bonds": ["adsorbate O (which had bonds to 1 C) to surface Al, 1.82 Å", "adsorbate C (which had bonds to 2 H and 1 O) to surface Ni, 2.03 Å"], "energy_from_the_same_zero_eV": -1.2}, {"binding": "Its O is bonded to 1 Al of the surface; its C is bonded to 1 Al and 1 Ni of the surface.", "closest_bonds": ["adsorbate O (which had bonds to 1 C) to surface Al, 1.77 Å", "adsorbate C (which had bonds to 2 H and 1 O) to surface Ni, 2.04 Å"], "energy_from_the_same_zero_eV": -1.12}], "structure": {"about": "In Å, from the slab's nearest atom, with z along the outward normal.", "cell_ang": [[11.43, 0.0, 0.0], [-5.715, 8.082, 0.0], [0.0, 0.0, 23.0]], "adsorbate": ["C 1.39 1.69 1.68", "O 1.39 0.28 1.28", "H 2.29 1.89 2.26", "H 0.50 1.89 2.26"], "nearest_atoms_of_the_slab": ["Al 0.00 0.00 0.00", "Al 2.79 0.00 0.00", "Ni 1.39 2.36 -0.13", "Ni 1.39 -2.09 -0.35", "Ni -1.48 2.05 -0.28", "Ni 4.27 2.05 -0.28", "Al 2.87 4.17 -0.08", "Al -0.08 4.17 -0.08", "Ni 1.39 0.01 -2.14", "Ni -1.42 -1.96 -0.27"]}}, "as_the_other_functionals_relaxed_it": {"rev-vdW-DF2": {"lattice_longer_by_percent": 0.8, "bond_from_its_C_to_Ni_ang": 1.95}, "vdW-DF2": {"lattice_longer_by_percent": 2.8, "bond_from_its_C_to_Ni_ang": 1.98}, "RPBE": {"lattice_longer_by_percent": 2.1, "bond_from_its_C_to_Ni_ang": 1.97}}, "orbital_levels_from_the_vacuum_eV": {"about": "An empty level within 1.2 eV of the vacuum is left out.", "r²SCAN+rVV10": {"free_adsorbate": {"highest_filled": -6.51, "lowest_empty": -2.29}}}, "runs_below": "They are those on the slab with its adsorbate, and any that ran out of memory. The references' had like inputs, and are left out with their warnings. The first steps were stopped after six on purpose, which the DFT code can call a failure.", "run_times": ["relaxations with a learned potential, and not DFT (68 atoms): 19 s on one shared H100.", "search for poses with the learned potential PET-MAD-S 1.6.0 and D3 (68 atoms): 602 s on 16 vCPUs (Intel Xeon).", "r²SCAN+rVV10 first steps from several poses in the DFT code, 3 runs (68 atoms): 199 to 446 s each on 8 vCPUs (AMD EPYC, Intel Xeon).", "r²SCAN+rVV10 relaxation, 3 runs (68 atoms): 43 to 253 s each on 8 vCPUs (AMD EPYC, Intel Xeon).", "r²SCAN+rVV10 forces at displaced structures, for vibrations, in the DFT code (68 atoms): 1,823 s on 8 vCPUs (Intel Xeon).", "r²SCAN+rVV10 single point, 3 runs (68 atoms): 292 to 556 s each on 8 vCPUs (Intel Xeon).", "rev-vdW-DF2 relaxation (68 atoms): 60 s on 8 vCPUs (AMD EPYC).", "rev-vdW-DF2 single point (68 atoms): 96 s on 8 vCPUs (AMD EPYC).", "vdW-DF2 relaxation (68 atoms): 322 s on 8 vCPUs (Intel Xeon).", "vdW-DF2 single point (68 atoms): 112 s on 8 vCPUs (AMD EPYC).", "RPBE relaxation (68 atoms): 75 s on 8 vCPUs (Intel Xeon).", "RPBE single point (68 atoms): 42 s on 8 vCPUs (AMD EPYC)."]}